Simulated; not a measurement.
{"formula": "KIn(C2O4)2·4H2O", "space_group": "I4_1/a", "property": "infrared spectrum", "method": {"name": "r²SCAN+rVV10, from the harmonic vibrations at Γ and the Born charges, with the response to a field in r²SCAN", "program": "dft", "known_error": "In our tests of r²SCAN on 200 measured infrared and Raman lines of 41 crystals, half of the frequencies were within 1.6% and nine in ten within 7%, soft ones worst, but no intensity was compared with a measurement."}, "notes": ["By symmetry, the optical modes are 18Ag + 20Bg + 20Eg, seen in Raman spectra alone; 19Au + 19Eu, seen in infrared spectra alone; and 18Bu, seen in neither.", "Only a few kinds of bond are examined in naming a mode's motion, so it may also stretch others.", "The lines are at their harmonic, transverse frequencies. Stability away from Γ wasn't calculated. Intensities are areas, averaged over directions and for a mole of the formula as it's written. A relative one has the largest as 100, and is null where symmetry forbids the line. Brackets give the direction of the field that is absorbed. Only the main shares of the kinetic energy are given.", "Harmonic stretches of bonds to H lie several per cent above the real ones.", "The remaining notes are on the crystal's structure and ground state.", "The gap in r²SCAN+rVV10 is typically 20 to 30% too narrow, by our tests."], "caution": "Some of these results are doubtful; see the notes after them.", "structure": {"origin_choice": 2, "cell": {"a": 11.044, "c": 8.723}, "sites": [["K", "4a", 0, 0.25, 0.125], ["In", "4b", 0, 0.25, 0.625], ["H", "16f", 0.0906, 0.011, 0.8646], ["H", "16f", 0.17, 0.5006, 0.988], ["C", "16f", 0.0028, 0.4768, 0.4174], ["O", "16f", 0.0008, 0.0554, 0.6878], ["O", "16f", 0.0095, 0.3654, 0.3997], ["O", "16f", 0.148, 0.4587, 0.0832]], "relaxed_in": "r²SCAN+rVV10", "starting_structure": "a measured one from the Crystallography Open Database"}, "values": {"infrared_active_lines": 38, "strongest_line_cm-1": 1631, "its_intensity_km_per_mol": 2735, "total_intensity_km_per_mol": 16554, "highest_polar_longitudinal_frequency_cm-1": 3671, "lines": [{"frequency_cm-1": 56, "symmetry": "Bu", "relative_intensity": null, "raman_active": false, "kinetic_energy": "O 76%, C 22%", "motion": "shifts C₂O₄ groups"}, {"frequency_cm-1": 61, "symmetry": "Bg", "relative_intensity": null, "raman_active": true, "kinetic_energy": "O 89%", "motion": "turns C₂O₄ groups"}, {"frequency_cm-1": 63, "symmetry": "Eg", "relative_intensity": null, "raman_active": true, "kinetic_energy": "O 67%, K 26%", "motion": "shifts H₂O groups"}, {"frequency_cm-1": 72, "symmetry": "Eu (⊥ c)", "relative_intensity": 0, "raman_active": false, "kinetic_energy": "O 60%, K 20%"}, {"frequency_cm-1": 74, "symmetry": "Ag", "relative_intensity": null, "raman_active": true, "kinetic_energy": "O 92%", "motion": "shifts H₂O groups"}, {"frequency_cm-1": 82, "symmetry": "Au (∥ c)", "relative_intensity": 0, "raman_active": false, "kinetic_energy": "O 84%", "motion": "shifts H₂O groups"}, {"frequency_cm-1": 99, "symmetry": "Ag", "relative_intensity": null, "raman_active": true, "kinetic_energy": "O 91%", "motion": "turns C₂O₄ groups"}, {"frequency_cm-1": 104, "symmetry": "Bg", "relative_intensity": null, "raman_active": true, "kinetic_energy": "In 77%"}, {"frequency_cm-1": 106, "symmetry": "Eu (⊥ c)", "relative_intensity": 4, "raman_active": false, "kinetic_energy": "O 54%, K 29%"}, {"frequency_cm-1": 110, "symmetry": "Eg", "relative_intensity": null, "raman_active": true, "kinetic_energy": "O 76%", "motion": "turns C₂O₄ groups"}, {"frequency_cm-1": 118, "symmetry": "Bu", "relative_intensity": null, "raman_active": false, "kinetic_energy": "O 91%", "motion": "shifts H₂O groups"}, {"frequency_cm-1": 121, "symmetry": "Bg", "relative_intensity": null, "raman_active": true, "kinetic_energy": "O 88%", "motion": "shifts H₂O groups"}, {"frequency_cm-1": 124, "symmetry": "Eg", "relative_intensity": null, "raman_active": true, "kinetic_energy": "O 40%, K 30%, In 28%"}, {"frequency_cm-1": 141, "symmetry": "Eg", "relative_intensity": null, "raman_active": true, "kinetic_energy": "O 55%, K 29%"}, {"frequency_cm-1": 143, "symmetry": "Eu (⊥ c)", "relative_intensity": 0, "raman_active": false, "kinetic_energy": "O 60%"}, {"frequency_cm-1": 147, "symmetry": "Ag", "relative_intensity": null, "raman_active": true, "kinetic_energy": "O 97%", "motion": "turns C₂O₄ groups"}, {"frequency_cm-1": 153, "symmetry": "Eu (⊥ c)", "relative_intensity": 0, "raman_active": false, "kinetic_energy": "O 61%, K 20%"}, {"frequency_cm-1": 154, "symmetry": "Au (∥ c)", "relative_intensity": 0, "raman_active": false, "kinetic_energy": "O 83%", "motion": "shifts H₂O groups"}, {"frequency_cm-1": 157, "symmetry": "Au (∥ c)", "relative_intensity": 2, "raman_active": false, "kinetic_energy": "O 91%", "motion": "shifts H₂O groups"}, {"frequency_cm-1": 160, "symmetry": "Au (∥ c)", "relative_intensity": 0, "raman_active": false, "kinetic_energy": "O 83%"}, {"frequency_cm-1": 162, "symmetry": "Bu", "relative_intensity": null, "raman_active": false, "kinetic_energy": "O 75%, C 24%", "motion": "shifts C₂O₄ groups"}, {"frequency_cm-1": 167, "symmetry": "Bg", "relative_intensity": null, "raman_active": true, "kinetic_energy": "K 55%, O 40%"}, {"frequency_cm-1": 169, "symmetry": "Ag", "relative_intensity": null, "raman_active": true, "kinetic_energy": "O 91%", "motion": "shifts H₂O groups"}, {"frequency_cm-1": 169, "symmetry": "Au (∥ c)", "relative_intensity": 0, "raman_active": false, "kinetic_energy": "K 56%, In 33%"}, {"frequency_cm-1": 176, "symmetry": "Bu", "relative_intensity": null, "raman_active": false, "kinetic_energy": "O 91%", "motion": "shifts H₂O groups"}, {"frequency_cm-1": 179, "symmetry": "Bg", "relative_intensity": null, "raman_active": true, "kinetic_energy": "O 50%, K 34%"}, {"frequency_cm-1": 181, "symmetry": "Au (∥ c)", "relative_intensity": 4, "raman_active": false, "kinetic_energy": "O 43%, In 24%, K 17%"}, {"frequency_cm-1": 184, "symmetry": "Eu (⊥ c)", "relative_intensity": 4, "raman_active": false, "kinetic_energy": "O 81%"}, {"frequency_cm-1": 195, "symmetry": "Eg", "relative_intensity": null, "raman_active": true, "kinetic_energy": "O 81%"}, {"frequency_cm-1": 203, "symmetry": "Ag", "relative_intensity": null, "raman_active": true, "kinetic_energy": "O 89%", "motion": "shifts H₂O groups"}, {"frequency_cm-1": 210, "symmetry": "Au (∥ c)", "relative_intensity": 5, "raman_active": false, "kinetic_energy": "O 75%, C 16%"}, {"frequency_cm-1": 220, "symmetry": "Eu (⊥ c)", "relative_intensity": 3, "raman_active": false, "kinetic_energy": "O 84%"}, {"frequency_cm-1": 227, "symmetry": "Eg", "relative_intensity": null, "raman_active": true, "kinetic_energy": "O 78%"}, {"frequency_cm-1": 231, "symmetry": "Bu", "relative_intensity": null, "raman_active": false, "kinetic_energy": "O 90%"}, {"frequency_cm-1": 241, "symmetry": "Eu (⊥ c)", "relative_intensity": 0, "raman_active": false, "kinetic_energy": "O 85%", "motion": "shifts H₂O groups"}, {"frequency_cm-1": 245, "symmetry": "Ag", "relative_intensity": null, "raman_active": true, "kinetic_energy": "O 92%", "motion": "turns C₂O₄ groups"}, {"frequency_cm-1": 247, "symmetry": "Eg", "relative_intensity": null, "raman_active": true, "kinetic_energy": "O 90%"}, {"frequency_cm-1": 248, "symmetry": "Bg", "relative_intensity": null, "raman_active": true, "kinetic_energy": "O 98%", "motion": "turns C₂O₄ groups"}, {"frequency_cm-1": 255, "symmetry": "Au (∥ c)", "relative_intensity": 0, "raman_active": false, "kinetic_energy": "O 68%, C 25%", "motion": "shifts C₂O₄ groups"}, {"frequency_cm-1": 265, "symmetry": "Eg", "relative_intensity": null, "raman_active": true, "kinetic_energy": "O 67%, In 26%", "motion": "stretches In–O"}, {"frequency_cm-1": 265, "symmetry": "Eu (⊥ c)", "relative_intensity": 16, "raman_active": false, "kinetic_energy": "O 52%, In 29%, C 19%", "motion": "shifts C₂O₄ groups"}, {"frequency_cm-1": 294, "symmetry": "Bg", "relative_intensity": null, "raman_active": true, "kinetic_energy": "O 84%", "motion": "turns C₂O₄ groups"}, {"frequency_cm-1": 299, "symmetry": "Bu", "relative_intensity": null, "raman_active": false, "kinetic_energy": "O 88%", "motion": "shifts H₂O groups"}, {"frequency_cm-1": 302, "symmetry": "Bg", "relative_intensity": null, "raman_active": true, "kinetic_energy": "O 88%", "motion": "shifts H₂O groups"}, {"frequency_cm-1": 318, "symmetry": "Bu", "relative_intensity": null, "raman_active": false, "kinetic_energy": "O 70%, C 30%", "motion": "shifts C₂O₄ groups"}, {"frequency_cm-1": 446, "symmetry": "Au (∥ c)", "relative_intensity": 0, "raman_active": false, "kinetic_energy": "O 93%", "motion": "bends C₂O₄ groups"}, {"frequency_cm-1": 447, "symmetry": "Eu (⊥ c)", "relative_intensity": 3, "raman_active": false, "kinetic_energy": "O 96%", "motion": "bends C₂O₄ groups"}, {"frequency_cm-1": 449, "symmetry": "Bu", "relative_intensity": null, "raman_active": false, "kinetic_energy": "C 58%, O 22%, H 20%", "motion": "bends C₂O₄ groups"}, {"frequency_cm-1": 456, "symmetry": "Bu", "relative_intensity": null, "raman_active": false, "kinetic_energy": "O 98%", "motion": "bends C₂O₄ groups"}, {"frequency_cm-1": 462, "symmetry": "Eu (⊥ c)", "relative_intensity": 8, "raman_active": false, "kinetic_energy": "C 66%, O 28%", "motion": "bends C₂O₄ groups"}, {"frequency_cm-1": 470, "symmetry": "Au (∥ c)", "relative_intensity": 0, "raman_active": false, "kinetic_energy": "C 62%, O 30%", "motion": "bends C₂O₄ groups"}, {"frequency_cm-1": 519, "symmetry": "Bu", "relative_intensity": null, "raman_active": false, "kinetic_energy": "H 77%", "motion": "turns H₂O groups"}, {"frequency_cm-1": 527, "symmetry": "Bg", "relative_intensity": null, "raman_active": true, "kinetic_energy": "H 76%, O 22%", "motion": "turns H₂O groups"}, {"frequency_cm-1": 530, "symmetry": "Eu (⊥ c)", "relative_intensity": 5, "raman_active": false, "kinetic_energy": "H 92%", "motion": "turns H₂O groups"}, {"frequency_cm-1": 542, "symmetry": "Eg", "relative_intensity": null, "raman_active": true, "kinetic_energy": "H 62%, O 35%", "motion": "turns H₂O groups"}, {"frequency_cm-1": 548, "symmetry": "Eg", "relative_intensity": null, "raman_active": true, "kinetic_energy": "O 56%, H 37%"}, {"frequency_cm-1": 549, "symmetry": "Bg", "relative_intensity": null, "raman_active": true, "kinetic_energy": "O 73%, H 19%", "motion": "bends C₂O₄ groups"}, {"frequency_cm-1": 549, "symmetry": "Ag", "relative_intensity": null, "raman_active": true, "kinetic_energy": "O 82%", "motion": "bends C₂O₄ groups"}, {"frequency_cm-1": 555, "symmetry": "Bu", "relative_intensity": null, "raman_active": false, "kinetic_energy": "H 93%", "motion": "turns H₂O groups"}, {"frequency_cm-1": 583, "symmetry": "Eu (⊥ c)", "relative_intensity": 31, "raman_active": false, "kinetic_energy": "H 94%", "motion": "turns H₂O groups"}, {"frequency_cm-1": 587, "symmetry": "Ag", "relative_intensity": null, "raman_active": true, "kinetic_energy": "H 89%", "motion": "turns H₂O groups"}, {"frequency_cm-1": 599, "symmetry": "Au (∥ c)", "relative_intensity": 0, "raman_active": false, "kinetic_energy": "H 91%", "motion": "turns H₂O groups"}, {"frequency_cm-1": 615, "symmetry": "Eg", "relative_intensity": null, "raman_active": true, "kinetic_energy": "O 82%, C 16%", "motion": "bends C₂O₄ groups"}, {"frequency_cm-1": 624, "symmetry": "Ag", "relative_intensity": null, "raman_active": true, "kinetic_energy": "H 83%", "motion": "turns H₂O groups"}, {"frequency_cm-1": 625, "symmetry": "Au (∥ c)", "relative_intensity": 23, "raman_active": false, "kinetic_energy": "H 92%", "motion": "turns H₂O groups"}, {"frequency_cm-1": 628, "symmetry": "Ag", "relative_intensity": null, "raman_active": true, "kinetic_energy": "O 75%, C 15%", "motion": "bends C₂O₄ groups"}, {"frequency_cm-1": 630, "symmetry": "Eg", "relative_intensity": null, "raman_active": true, "kinetic_energy": "H 93%", "motion": "turns H₂O groups"}, {"frequency_cm-1": 636, "symmetry": "Bg", "relative_intensity": null, "raman_active": true, "kinetic_energy": "O 79%, C 19%", "motion": "bends C₂O₄ groups"}, {"frequency_cm-1": 650, "symmetry": "Bg", "relative_intensity": null, "raman_active": true, "kinetic_energy": "H 92%", "motion": "turns H₂O groups"}, {"frequency_cm-1": 732, "symmetry": "Au (∥ c)", "relative_intensity": 21, "raman_active": false, "kinetic_energy": "H 84%", "motion": "turns H₂O groups"}, {"frequency_cm-1": 784, "symmetry": "Ag", "relative_intensity": null, "raman_active": true, "kinetic_energy": "H 89%", "motion": "turns H₂O groups"}, {"frequency_cm-1": 802, "symmetry": "Eu (⊥ c)", "relative_intensity": 4, "raman_active": false, "kinetic_energy": "O 64%, C 20%, H 16%", "motion": "bends C₂O₄ groups"}, {"frequency_cm-1": 806, "symmetry": "Bu", "relative_intensity": null, "raman_active": false, "kinetic_energy": "O 75%, C 24%", "motion": "bends C₂O₄ groups"}, {"frequency_cm-1": 822, "symmetry": "Au (∥ c)", "relative_intensity": 1, "raman_active": false, "kinetic_energy": "O 68%, C 20%", "motion": "bends C₂O₄ groups"}, {"frequency_cm-1": 831, "symmetry": "Bg", "relative_intensity": null, "raman_active": true, "kinetic_energy": "H 86%", "motion": "turns H₂O groups"}, {"frequency_cm-1": 831, "symmetry": "Eu (⊥ c)", "relative_intensity": 6, "raman_active": false, "kinetic_energy": "H 82%", "motion": "turns H₂O groups"}, {"frequency_cm-1": 841, "symmetry": "Eg", "relative_intensity": null, "raman_active": true, "kinetic_energy": "H 81%", "motion": "turns H₂O groups"}, {"frequency_cm-1": 854, "symmetry": "Eg", "relative_intensity": null, "raman_active": true, "kinetic_energy": "C 76%", "motion": "bends C₂O₄ groups"}, {"frequency_cm-1": 854, "symmetry": "Bg", "relative_intensity": null, "raman_active": true, "kinetic_energy": "C 77%", "motion": "bends C₂O₄ groups"}, {"frequency_cm-1": 855, "symmetry": "Ag", "relative_intensity": null, "raman_active": true, "kinetic_energy": "C 83%", "motion": "bends C₂O₄ groups"}, {"frequency_cm-1": 857, "symmetry": "Bu", "relative_intensity": null, "raman_active": false, "kinetic_energy": "H 98%", "motion": "turns H₂O groups"}, {"frequency_cm-1": 926, "symmetry": "Eg", "relative_intensity": null, "raman_active": true, "kinetic_energy": "O 74%, C 25%", "motion": "stretches C–C"}, {"frequency_cm-1": 930, "symmetry": "Bg", "relative_intensity": null, "raman_active": true, "kinetic_energy": "O 74%, C 25%", "motion": "stretches C–C"}, {"frequency_cm-1": 936, "symmetry": "Ag", "relative_intensity": null, "raman_active": true, "kinetic_energy": "O 74%, C 26%", "motion": "stretches C–C"}, {"frequency_cm-1": 1353, "symmetry": "Eu (⊥ c)", "relative_intensity": 2, "raman_active": false, "kinetic_energy": "O 55%, C 45%", "motion": "stretches C–O symmetrically"}, {"frequency_cm-1": 1354, "symmetry": "Bu", "relative_intensity": null, "raman_active": false, "kinetic_energy": "O 56%, C 44%", "motion": "stretches C–O symmetrically"}, {"frequency_cm-1": 1361, "symmetry": "Au (∥ c)", "relative_intensity": 29, "raman_active": false, "kinetic_energy": "O 54%, C 46%", "motion": "stretches C–O symmetrically"}, {"frequency_cm-1": 1479, "symmetry": "Eg", "relative_intensity": null, "raman_active": true, "kinetic_energy": "C 67%, O 33%", "motion": "stretches C–O symmetrically"}, {"frequency_cm-1": 1482, "symmetry": "Ag", "relative_intensity": null, "raman_active": true, "kinetic_energy": "C 67%, O 33%", "motion": "stretches C–O"}, {"frequency_cm-1": 1484, "symmetry": "Bg", "relative_intensity": null, "raman_active": true, "kinetic_energy": "C 66%, O 33%", "motion": "stretches C–O symmetrically"}, {"frequency_cm-1": 1620, "symmetry": "Au (∥ c)", "relative_intensity": 23, "raman_active": false, "kinetic_energy": "C 45%, H 32%, O 23%", "motion": "stretches C–O antisymmetrically"}, {"frequency_cm-1": 1631, "symmetry": "Eu (⊥ c)", "relative_intensity": 100, "raman_active": false, "kinetic_energy": "H 61%, C 24%", "motion": "bends H₂O groups"}, {"frequency_cm-1": 1634, "symmetry": "Ag", "relative_intensity": null, "raman_active": true, "kinetic_energy": "H 42%, C 41%, O 17%"}, {"frequency_cm-1": 1639, "symmetry": "Eg", "relative_intensity": null, "raman_active": true, "kinetic_energy": "H 60%, C 27%", "motion": "bends H₂O groups"}, {"frequency_cm-1": 1644, "symmetry": "Bg", "relative_intensity": null, "raman_active": true, "kinetic_energy": "H 93%", "motion": "bends H₂O groups"}, {"frequency_cm-1": 1646, "symmetry": "Bu", "relative_intensity": null, "raman_active": false, "kinetic_energy": "H 93%", "motion": "bends H₂O groups"}, {"frequency_cm-1": 1667, "symmetry": "Eu (⊥ c)", "relative_intensity": 71, "raman_active": false, "kinetic_energy": "C 46%, H 32%, O 22%", "motion": "stretches C–O antisymmetrically"}, {"frequency_cm-1": 1668, "symmetry": "Eg", "relative_intensity": null, "raman_active": true, "kinetic_energy": "C 48%, H 34%, O 18%", "motion": "stretches C–O antisymmetrically"}, {"frequency_cm-1": 1674, "symmetry": "Au (∥ c)", "relative_intensity": 0, "raman_active": false, "kinetic_energy": "H 63%, C 23%", "motion": "bends H₂O groups"}, {"frequency_cm-1": 1687, "symmetry": "Ag", "relative_intensity": null, "raman_active": true, "kinetic_energy": "H 52%, C 34%"}, {"frequency_cm-1": 1695, "symmetry": "Bg", "relative_intensity": null, "raman_active": true, "kinetic_energy": "C 73%, O 26%", "motion": "stretches C–O antisymmetrically"}, {"frequency_cm-1": 1740, "symmetry": "Bu", "relative_intensity": null, "raman_active": false, "kinetic_energy": "C 67%, O 32%", "motion": "stretches C–O antisymmetrically"}, {"frequency_cm-1": 3355, "symmetry": "Au (∥ c)", "relative_intensity": 85, "raman_active": false, "kinetic_energy": "H 95%", "motion": "stretches O–H"}, {"frequency_cm-1": 3356, "symmetry": "Ag", "relative_intensity": null, "raman_active": true, "kinetic_energy": "H 95%", "motion": "stretches O–H"}, {"frequency_cm-1": 3435, "symmetry": "Eu (⊥ c)", "relative_intensity": 56, "raman_active": false, "kinetic_energy": "H 95%", "motion": "stretches O–H"}, {"frequency_cm-1": 3443, "symmetry": "Eg", "relative_intensity": null, "raman_active": true, "kinetic_energy": "H 95%", "motion": "stretches O–H"}, {"frequency_cm-1": 3487, "symmetry": "Bu", "relative_intensity": null, "raman_active": false, "kinetic_energy": "H 94%", "motion": "stretches O–H"}, {"frequency_cm-1": 3490, "symmetry": "Bg", "relative_intensity": null, "raman_active": true, "kinetic_energy": "H 94%", "motion": "stretches O–H"}, {"frequency_cm-1": 3626, "symmetry": "Bg", "relative_intensity": null, "raman_active": true, "kinetic_energy": "H 94%", "motion": "stretches O–H"}, {"frequency_cm-1": 3627, "symmetry": "Bu", "relative_intensity": null, "raman_active": false, "kinetic_energy": "H 94%", "motion": "stretches O–H"}, {"frequency_cm-1": 3637, "symmetry": "Eu (⊥ c)", "relative_intensity": 26, "raman_active": false, "kinetic_energy": "H 94%", "motion": "stretches O–H"}, {"frequency_cm-1": 3637, "symmetry": "Eg", "relative_intensity": null, "raman_active": true, "kinetic_energy": "H 94%", "motion": "stretches O–H"}, {"frequency_cm-1": 3646, "symmetry": "Ag", "relative_intensity": null, "raman_active": true, "kinetic_energy": "H 94%", "motion": "stretches O–H"}, {"frequency_cm-1": 3647, "symmetry": "Au (∥ c)", "relative_intensity": 72, "raman_active": false, "kinetic_energy": "H 94%", "motion": "stretches O–H"}]}, "ground_state": {"method": "r²SCAN+rVV10", "program": "dft", "energy_above_hull_meV_per_atom": 38, "magnetic_order": "none"}, "notes_on_the_results": {"notes": ["The second strongest line, at 3355 cm⁻¹, is 85% as strong as the strongest, so a small error could make them change places.", "The Born charges, as means over directions and each element's atoms, are 1.22 for K, 3.66 for In, 0.53 for H, 1.44 for C and −1.24 for O. A line's dipole needn't follow from the mean Born charges, since their principal values run from 0.26 to 1.02 for H, from 0.38 to 2.94 for C and from −2.48 to −0.59 for O."]}, "run_times": {"this_property": ["r²SCAN+rVV10 finite-difference Γ-point phonons with their ground state (52 atoms, 3×3×3 k-mesh): 12 min on 16 vCPUs (Intel Xeon).", "r²SCAN DFPT permittivity and Born charges with their ground state (52 atoms, 3×3×3 k-mesh, further k-points of its own for the field's response): 24 s on 16 vCPUs (Intel Xeon).", "Together these used 3.3 vCPU-hours."]}}